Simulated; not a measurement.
{"step": "CH3CCH* → CH3CC* + H*", "face": "HfN(100)", "about": "Part of a network of reactions for the thermal atomic layer deposition of HfN on itself. The slab was cut from the crystal at rev-vdW-DF2's lattice (a = 4.529 Å), and is 6.9 Å thick, with its lowest 50% of atoms held and Hf and N outermost. In rev-vdW-DF2 it had the lowest surface energy of 6 endings with the film's own formula, of 6 low-index faces that aren't polar, each in its smallest cell. In rev-vdW-DF2's tests of this slab with Cl, CO and an adatom, a finer k-mesh than the energies' moved an energy of adsorption by up to 0.02 eV (1.1%), a wider cell (where the site was the same) by 0.01 eV (0.6%), and more held layers by 0.07 eV (3.0%), where the percentages are of those energies' mean size. Its low work function can bring the program's warning of density in the vacuum, but 7.5 Å more vacuum moved the energies of NH₃, NH₂ and Br by at most 0.001 eV (0.1% of their binding). Vibrations are taken on a rigid slab, so by the reduced mass the stretch of a bond to one of its N, other than H's, can be a quarter or more too low.", "method": "Plane-wave PAW DFT in our DFT code. rev-vdW-DF2 made the structures and vibrations, from starts that learned potentials proposed, and r²SCAN+rVV10, optB88-vdW and RPBE are single points on those structures. optB88-vdW is close kin to rev-vdW-DF2, so their agreement shows little, and RPBE has no dispersion, so it binds large fragments too weakly. A star marks what is adsorbed. Each fragment is alone in its cell on a clean face, where a film that grows is crowded and rough. Energies are electronic, with no zero-point energy unless they say so. The slab is Hf40N40, with its lowest 40 atoms held, in a cell of 1.03 nm² by 25 Å, with a dipole correction. Its k-mesh is 2×2 shifted for structures and 3×3 for energies, which are extrapolated from a Gaussian smearing of 0.2 eV. Each energy had a search for lower electronic states. rev-vdW-DF2's also tested for a magnet, and the other methods have spin only where it found one. Wavenumbers are with the slab held still, so by the reduced mass the stretch of a bond to one of its atoms is too low, by up to about half where that atom is much the lighter. Reactants and products are each at their lowest found, and apart, from runs that aren't among those timed here. Free molecules and solids were relaxed in rev-vdW-DF2 too, in cells and meshes of their own, and each method has one cutoff for them and the slab. Atoms count as bonded within 1.22 times the sum of their covalent radii plus 0.1 Å, and hollows of different stacking aren't told apart.", "search": "The learned potential PET-MAD began 18 scans and 40 guesses with the bonds half made, and refined the lowest, which it also tried at 24 other places. Another learned potential climbed from 32 copies of the lowest tops. DFT tried 1 of the lowest paths, and a lower one may exist. Moves between sites and conformers are taken to be faster than the step. One calculator jumped between all these structures, which is the likely cause of any warning on its trajectory's energy.", "known_errors": ["Against 15 barriers of small molecules on Ru, Rh, Ir and NiAl, derived from measurements (three are those of functionals that match molecular beams, one of them RPBE), the mean absolute error was 0.41 eV (46% of the mean size) in rev-vdW-DF2, 0.50 (55%) in r²SCAN+rVV10, 0.35 (39%) in optB88-vdW and 0.16 (18%) in RPBE. On average rev-vdW-DF2 put the 7 from the gas 0.56 eV (77%) too low, the 5 splittings on the surface 0.29 eV (31%) too low and the 3 recombinations 0.28 eV (22%) too high. In rev-vdW-DF2, 29 differences between them of over 0.2 eV (0.87 on average) were 58% off, and 86% had the right sign. So rev-vdW-DF2 missed our pass mark (0.2 eV and 25%, with differences under 50% off and 85% right in sign). RPBE met it. Trends between faces are barely tested. No measured case had a halogen, a precursor or a large ligand, or was on Mo or a silicide.", "A random 162 steps were searched again on PET-MAD alone, about three times as hard and from another seed. In rev-vdW-DF2 its top was over 0.1 eV lower (about 14% of a typical barrier) in 24, and that much higher in 11. Only 10 of the lower ones were converged saddles that lead to the products, and those were at most 0.5 eV lower.", "As a test of the program alone, VASP made r²SCAN+rVV10 single points on the same structures for 1099 steps of smaller fragments without spin. Its barriers differed from our DFT code's by a mean 0.004 eV (0.6% of their mean size), and by at most 0.03."], "outcome": "The top is a saddle that was converged on DFT's forces, with a negative curvature along its mode. DFT relaxations from its two sides gave the structures before and after it. Those could stop at 0.05 eV/Å, so either may be a shelf and no true minimum.", "top_above_the_reactants_eV": {"rev-vdW-DF2": 0.9, "r²SCAN+rVV10": 0.96, "optB88-vdW": 0.95, "RPBE": 1.08, "range": "0.18 eV, 19% of their mean size (0.06 eV without RPBE)"}, "top_above_the_free_molecule_eV": {"rev-vdW-DF2": -0.75, "r²SCAN+rVV10": -1.14, "optB88-vdW": -0.89, "RPBE": -0.12, "range": "1.02 eV, 141% of their mean size (0.39 eV without RPBE)", "signs": "agree"}, "reaction_energy_eV": {"rev-vdW-DF2": 0.03, "r²SCAN+rVV10": -0.07, "optB88-vdW": -0.03, "RPBE": 0.06, "range": "0.13 eV, of values near zero (0.10 eV without RPBE)", "signs": "differ, but only by RPBE's"}, "rates": {"about": "By transition-state theory, at kT/h over the highest in free energy of the top and the two sides, with no tunnelling, diffusion or count of equivalent paths. Where two fragments meet, a constant is per site, and is to be multiplied by both coverages. The adsorbate's atoms vibrate harmonically on a rigid slab, with imaginary modes and those under 50 cm⁻¹ raised to that, which understates the entropy of what is loosely bound.", "°C": [200, 300, 400], "forward": {"rev-vdW-DF2_zero_point_change_to_the_top_eV": -0.15, "rev-vdW-DF2_prefactor_over_the_top_at_300_°C_per_s": "2.3e+13", "log10_rate_constant_per_s": {"rev-vdW-DF2": [5.2, 6.7, 7.8], "r²SCAN+rVV10": [4.6, 6.2, 7.3], "optB88-vdW": [4.7, 6.3, 7.4], "RPBE": [3.4, 5.2, 6.5], "range": [1.8, 1.5, 1.3], "range_without_RPBE": [0.6, 0.5, 0.5]}}, "backward": {"rev-vdW-DF2_zero_point_change_to_the_top_eV": -0.03, "rev-vdW-DF2_prefactor_over_the_top_at_300_°C_per_s": "1.1e+13", "log10_rate_constant_per_s": {"rev-vdW-DF2": [4.0, 5.6, 6.7], "r²SCAN+rVV10": [2.4, 4.3, 5.6], "optB88-vdW": [2.9, 4.7, 6.0], "RPBE": [2.5, 4.4, 5.7], "range": [1.6, 1.3, 1.1], "range_without_RPBE": [1.6, 1.3, 1.1]}}, "from_the_gas": {"about": "Of an ideal gas that is trapped at every collision, and then either leaves or takes this step, on 15 sites a nm².", "collisions_per_site_and_s_at_10_Pa": [13000.0, 12000.0, 11000.0], "log10_chance_per_collision": {"rev-vdW-DF2": [0.0, 0.0, 0.0], "r²SCAN+rVV10": [0.0, 0.0, 0.0], "optB88-vdW": [0.0, 0.0, 0.0], "RPBE": [-1.0, -1.3, -1.5], "range": [1.0, 1.3, 1.5], "range_without_RPBE": [0.0, 0.0, 0.0]}}}, "in_rev-vdW-DF2": {"apart": {"CH3CCH*": "C to 1 Hf (×2)", "CH3CC*": "C to 2 Hf; C to 1 Hf", "H*": "H to 1 Hf"}, "along_the_path": {"before": {"eV_against_the_top_on_the_structures_mesh": -0.87, "parting_C1–H2_Å": 1.12, "bonded": "C to 2 Hf; C to 1 Hf"}, "top": {"eV_against_the_top_on_the_structures_mesh": 0.0, "parting_C1–H2_Å": 1.63, "bonded": "C to 2 Hf; H to 1 Hf; C to 1 Hf"}, "after": {"eV_against_the_top_on_the_structures_mesh": -0.5, "parting_C1–H2_Å": 2.61, "bonded": "C to 2 Hf; H to 2 Hf; C to 1 Hf"}}, "at_the_top": {"bonds_to_the_slab_Å": {"C1–Hf(s)": [2.19, 2.42], "H2–Hf(s)": [2.03], "C3–Hf(s)": [2.35]}, "own_bonds_Å": {"C1–C3": 1.29, "C3–C4": 1.49, "C4–H5": 1.1, "C4–H6": 1.1, "C4–H7": 1.1}, "bader_charge_e": -1.21, "bader_charges_e": {"C1": -0.55, "H2": -0.3, "C3": -0.43, "C4": 0.06, "H5": -0.01, "H6": 0.01, "H7": -0.0}, "work_function_eV": {"clean": 2.87, "with_it": 3.18}, "d_band_centre_of_the_bonded_atoms_when_clean_eV": 1.44, "largest_move_of_a_slab_atom_Å": 0.32, "wavenumbers_cm-1": "860i 34 62 115 214 283 299 398 538 676 918 964 1026 1177 1343 1417 1433 1709 2899 2952 2986", "structure_Å": "C1 0.00 0.00 1.88; H2 0.76 1.44 1.80; C3 0.45 -1.08 2.42; C4 1.08 -1.61 3.66; H5 1.07 -2.71 3.70; H6 0.57 -1.23 4.56; H7 2.14 -1.29 3.72; Hf(s) -0.44 1.31 0.17; Hf(s) 0.47 -1.61 0.13"}}, "notes": ["No barrier was sought between the gas and its adsorbed state."], "run_times": ["a search for a fragment's poses with the learned potential PET-MAD (87 atoms): 481 s on 16 vCPUs (Intel Xeon).", "a search for a step's saddles with the learned potential PET-MAD (87 atoms): 962 s on 16 vCPUs (Intel Xeon).", "rev-vdW-DF2 search for a saddle and its ends in our DFT code, with the learned potential PET-MAD choosing the steps (87 atoms): 1,256 s on 16 vCPUs (Intel Xeon).", "rev-vdW-DF2 relaxation of a slab in our DFT code (80 atoms): 41 s on 16 vCPUs (AMD EPYC).", "rev-vdW-DF2 single point on a slab in our DFT code, with a search for lower electronic states, 3 runs (80 to 87 atoms): 50 to 860 s each on 16 vCPUs (AMD EPYC, Intel Xeon).", "r²SCAN+rVV10 single point on a slab in our DFT code, with a search for lower electronic states, 2 runs (80 to 87 atoms): 185 to 489 s each on 16 vCPUs (AMD EPYC, Intel Xeon).", "optB88-vdW single point on a slab in our DFT code, with a search for lower electronic states, 2 runs (80 to 87 atoms): 68 to 161 s each on 16 vCPUs (AMD EPYC, Intel Xeon).", "RPBE single point on a slab in our DFT code, with a search for lower electronic states, 2 runs (80 to 87 atoms): 60 to 226 s each on 16 vCPUs (AMD EPYC, Intel Xeon).", "searches for saddles and their ends with a learned potential, and not DFT (87 atoms): 14 s on one shared H100.", "rev-vdW-DF2 force constants of an adsorbate by finite differences in our DFT code, 2 runs (87 atoms): 666 to 913 s each on 16 vCPUs (Intel Xeon)."]}